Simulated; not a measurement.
{"formula": "MnNiSi2", "space_group": "P2_1", "property": "electric field gradients and quadrupole couplings", "method": {"name": "r²SCAN", "program": "our DFT code", "known_error": "In our tests on 74 crystals, none a known magnet or with a U, 83 quadrupole couplings lay typically 10% from the measured ones, but small ones can be far off, and in four salts with nearly degenerate d orbitals Fe's Mössbauer splittings were mostly 1.6 to 3 times too large."}, "notes": ["The gradients are for atoms at rest. Vzz is the tensor's principal value of largest size. A coupling is the size of eQVzz/h, for the isotope's tabulated quadrupole moment Q (Stone, IAEA, INDC(NDS)-0833, 2021). A site's number counts its element's sites in the structure's order.", "The gradient at Ni is less sure than the known error says. In our repeats of gradients over 0.3 × 10²¹ V/m² that passed our other checks, our DFT code's and VASP's sizes differed by over a quarter at 17 of 48 sites of Ni and 12 of 44 of Ir, against 4% of all others.", "The gradients are those of the magnetic state, whose order, uneven filling of the orbitals or slight distortion can give a site a gradient or an asymmetry that the structure's symmetry forbids. Where it makes a site's atoms differ, the largest is given. An NQR line leaves out the hyperfine field of that order, which would split it.", "The remaining notes are on the crystal's structure and ground state.", "A non-collinear magnetic order, of which none was calculated, may be lower.", "r²SCAN can give a metal moments that are too large, or that the real one lacks, and can choose the wrong order."], "caution": "Some of these results are doubtful; see the notes after them.", "values": {"sites": {"Mn": {"Vzz_1e21_V_per_m2": 1.2, "asymmetry": 0.65, "Vzz_axis": "at 72° to its shortest bond (to Si)", "isotope": "55Mn", "quadrupole_coupling_size_MHz": 9.57, "highest_NQR_line_MHz": 2.68}, "Ni": {"Vzz_1e21_V_per_m2": 2.09, "asymmetry": 0.31, "isotope": "61Ni", "quadrupole_coupling_size_MHz": 8.19, "highest_NQR_line_MHz": 4.16}, "Si1": {"Vzz_1e21_V_per_m2": -4.32, "asymmetry": 0.5}, "Si2": {"Vzz_1e21_V_per_m2": 2.86, "asymmetry": 0.71}}}, "structure": {"cell": {"a": 4.489, "b": 4.448, "c": 4.513, "beta": 90.17}, "sites": [["Mn", "2a", 0.1355, 0, 0.396], ["Ni", "2a", 0.3609, 0.2842, 0.9003], ["Si", "2a", 0.1543, 0.8025, 0.9073], ["Si", "2a", 0.3547, 0.4866, 0.4106]], "relaxed_in": "r²SCAN", "starting_structure": "a calculated one from the Materials Project"}, "ground_state": {"method": "r²SCAN", "program": "our DFT code", "energy_above_hull_meV_per_atom": 29, "magnetic_order": "antiferromagnetic"}, "notes_on_the_results": {"notes": ["By Löwdin's projections, Mn's d orbitals hold 6.14 electrons, and dxy + dx²−y² − (dxz + dyz)/2 − dz² is +0.01, with z along the axis of Vzz. These counts move charge from anions to cations, so they compare only between sites with like neighbours, and to about 0.03 electron. A positive imbalance makes Vzz more positive, but uneven p orbitals, which aren't counted, often outweigh it.", "At Ni, Si1 and Si2, a coarser mesh of k-points may change the gradient by up to a quarter, or by 0.04 × 10²¹ V/m² where it is small."]}, "run_times": {"this_property": ["Our DFT code, r²SCAN single point with electric field gradients, 2 runs (16 atoms, spin-polarised): 58 s (486 k-points) and 1.7 min (1,008 k-points) on 16 vCPUs (AMD EPYC).", "Our DFT code, r²SCAN single point (16 atoms, 486 k-points, spin-polarised): 62 s on 16 vCPUs (AMD EPYC).", "Together these used 59 vCPU-minutes."]}}